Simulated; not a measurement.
{"formula": "La3Pd5Ge", "space_group": "Imma", "property": "orbital make-up of the electronic states", "method": {"name": "r²SCAN, with Löwdin's projections of the states", "program": "our DFT code", "known_error": "In our tests on 61 crystals, our DFT code and VASP agreed within 0.05 eV on a centre and 1 point on a share nine times in ten, but another choice of orbitals often changes a share by 10 to 60% of itself, and typically moves a centre by 0.1 eV, or by 0.3 for an early metal's d and 0.7 for a metal's p."}, "notes": ["Our DFT code projects the states on free atoms' orbitals, made orthogonal by Löwdin's method, and our own script averages over energy, so counts and shares are approximate.", "A shell's centre is the mean energy of the middle 80% of its filled states, over all its element's atoms, and its marks are the means around their 10% and 90% points. Its count includes its share of the bonds, so a formally empty shell has one too.", "Energies are from the Fermi level, and states are counted down to −12 eV, or −17 for La 5d, Ge 4s and Ge 4p. A shell may have gaps between its marks, so its centre is a mean and needn't be a level. Weight in a distant band can pull a mark far out, and the centre too.", "Densities of states are of both spins, and are converged to about 5%, except beside narrow peaks and in dips. Those at the Fermi level are averaged over about 0.1 eV, so beside a steep edge they take in its tail.", "The rest of the states lies in shells that aren't named, such as most elements' outer s, or in no orbital, as between the atoms. Most metals' empty p shells aren't projected on, so their neighbours' counts and shares take in part of that weight.", "The d shell of La is wide enough to take in part of the neighbours' states, so its weight in the filled states and at the Fermi level can be too high.", "The f shell of La is empty in the free atom, so its count is mixed in from other states, and its weight in the filled states and at the Fermi level depends much on the projection."], "structure": {"cell": {"a": 7.433, "b": 13.37, "c": 7.744}, "sites": [["La", "4e", 0, 0.25, 0.6289], ["La", "8h", 0, 0.0506, 0.2686], ["Pd", "4c", 0.25, 0.25, 0.25], ["Pd", "16j", 0.2031, 0.1027, 0.9355], ["Ge", "4e", 0, 0.25, 0.0293]], "relaxed_in": "r²SCAN", "starting_structure": "a calculated one from the Open Quantum Materials Database"}, "values": {"filled_shells": {"La 5d": {"electrons_per_atom": 2.0, "centre_eV": -2.4, "lower_mark_eV": -4.6, "upper_mark_eV": -0.3}, "La 4f": {"electrons_per_atom": 0.2, "centre_eV": -2.25, "lower_mark_eV": -3.9, "upper_mark_eV": -0.3}, "Pd 4d": {"electrons_per_atom": 9.3, "centre_eV": -3.11, "lower_mark_eV": -4.2, "upper_mark_eV": -1.9}, "Ge 4s": {"electrons_per_atom": 1.4, "centre_eV": -9.13, "lower_mark_eV": -9.7, "upper_mark_eV": -3.8}, "Ge 4p": {"electrons_per_atom": 2.9, "centre_eV": -3.2, "lower_mark_eV": -5.0, "upper_mark_eV": -0.5}}, "states_at_the_fermi_level_per_eV_per_atom": 0.45, "mean_states_per_eV_per_atom_in_ranges_from_the_fermi_level": {"−1.5 to 0 eV": 0.52, "−0.3 to 0 eV": 0.51, "0 to 0.3 eV": 0.41, "0 to 1.5 eV": 0.61}, "shares_at_the_fermi_level_percent": {"La 5d": 45, "Pd 4d": 17, "Ge 4p": 11, "La 4f": 4, "Ge 4s": 1, "the rest": 22}, "states_at_the_fermi_level_per_eV_per_atom_of_its_element": {"La 5d": 0.61, "La 4f": 0.058, "Pd 4d": 0.13, "Ge 4s": 0.045, "Ge 4p": 0.43}}, "ground_state": {"method": "r²SCAN", "program": "our DFT code", "energy_above_hull_meV_per_atom": 27, "magnetic_order": "none"}, "notes_on_the_results": {"notes": ["Within 1.5 eV of the Fermi level the density of states, per eV and atom and averaged over about 0.1 eV, is highest (0.77) at +1.00 eV. Within 1.5 eV of the Fermi level it is lowest (0.39) at +0.25 eV."]}, "run_times": {"this_property": ["Our DFT code, r²SCAN single point with density of states (18 atoms, 6×6×6 k-mesh, 10×10×10 k-mesh for the density of states): 1.8 min on 16 vCPUs (Intel Xeon)."]}}